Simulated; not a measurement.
{"formula": "KCeF5", "space_group": "Immm", "property": "refractive index and optical absorption", "method": {"name": "r²SCAN by independent particles, moved to HSE06's gap, without excitons, local fields, phonons or spin–orbit coupling", "program": "dft", "known_error": "In our tests on 54 crystals with direct gaps over 1.2 eV, it missed the refractive index measured below the gap by 3% on average, while Abbe numbers were about a quarter too high, and absorption near the edge was often only half the measured."}, "notes": ["r²SCAN misplaces the f levels of Ce, so the transitions from or to them are unreliable.", "The onsets share the error of HSE06's gap. In our three tests on gaps that end in an empty f level, HSE06 without spin–orbit coupling lay 0 to 1.1 eV above the measured optical gap.", "Coordinates of k are in the reciprocal axes of the conventional cell.", "The remaining notes are on the crystal's structure and ground state.", "The gap of a halide in r²SCAN is typically 25 to 35% too narrow, by our tests."], "caution": "Some of these results are doubtful; see the notes after them.", "values": {"refractive_index_at_long_wavelengths": 1.41, "electronic_permittivity": 1.99, "refractive_index_at_589_nm": 1.42, "refractive_index_at_589_nm_by_polarisation": {"along a": 1.37, "along b": 1.44, "along c": 1.45}, "birefringence_at_long_wavelengths": 0.077, "birefringence_at_589_nm": 0.083, "abbe_number": 45, "onset_of_direct_absorption_at_1_per_μm_eV": 5.69, "onset_above_band_gap_eV": 0.28, "onset_of_direct_absorption_at_10_per_μm_eV": 5.84, "direct_absorption_at_589_nm_per_μm": 0, "efficiency_of_an_ideal_solar_cell_0.5_μm_thick_by_direct_absorption_percent": 0.0}, "structure": {"cell": {"a": 4.542, "b": 7.434, "c": 9.381}, "sites": [["K", "2a", 0, 0, 0], ["Ce", "2c", 0.5, 0.5, 0], ["F", "2d", 0.5, 0, 0.5], ["F", "4h", 0, 0.287, 0.5], ["F", "4i", 0, 0, 0.2758]], "relaxed_in": "r²SCAN", "starting_structure": "a calculated one from the Alexandria database"}, "ground_state": {"method": "r²SCAN", "program": "dft", "energy_above_hull_meV_per_atom": 108, "magnetic_order": "none"}, "notes_on_the_results": {"notes": ["Every transition is moved up by 2.00 eV, which makes the least direct gap 5.42 eV, as in HSE06. That is also its band gap, to within 0.02 eV.", "The transition across r²SCAN's least direct gap, at the zone-boundary point k = (0, 0, 1), is forbidden or nearly so: its Kane energy 2|p|²/m is under 0.01 eV. No transition at that point up to 3.0 eV higher has a mean Kane energy of 1 eV.", "Some polarisation reaches 1 per μm at 5.64 eV, and at 5.79 eV all of them do, a spread of 0.15 eV. By axis, it is first reached at 5.64 eV along a, 5.73 eV along b and 5.79 eV along c. In between, the strongest absorption falls back to 1.9 per μm, at 5.79 eV.", "Up to 12 eV, the mean ε₂, smoothed by 0.1 eV, has 5 peaks, of which the lowest in energy and the most prominent are 0.60 at 5.9 eV, 1.6 at 6.5 eV, 2.6 at 7.5 eV and 1.9 at 8.4 eV.", "Spin–orbit coupling, which is left out, narrows the least direct gap by 0.18 eV, and may move the onsets by as much."]}, "run_times": {"this_property": ["HSE06 single point with band energies (7 atoms, 45 k-points, bands at 5 k-points): 32 s on 16 vCPUs (Intel Xeon).", "r²SCAN single point with independent-particle optics (7 atoms, 96 k-points, 48-point k-mesh for the optics, 71 bands, k·p interpolation between the k-points): 6.6 min on 4 vCPUs (Intel Xeon).", "r²SCAN single point with independent-particle optics (7 atoms, 96 k-points, 1 k-point for the optics, 27 empty bands): 16 s on 4 vCPUs (Intel Xeon).", "Together these used 36 vCPU-minutes."]}}